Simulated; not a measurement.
{"series": "ZnS with 8 X on cation sites, in a cell of 48 formula units, stress-free", "what_changes": "the element X", "about": "These values are gathered from the members' own records, and the series may have further members that aren't given here. A pair of members is compared in the methods that have both. The methods disagree on it if two put it in opposite orders, each by more than any stated margin, and it's otherwise too close to tell if one is within that margin. Signs are counted likewise. A percentage is null where the mean size is within the margin. Agreement between methods doesn't show that they're right.", "quantities": [{"quantity": "the wurtzite phase's gap, in eV", "methods_and_checks": ["DFT, from structures that the learned potential PET-MAD proposed. Each semilocal functional has its own relaxations, and any other method is a single point on those of r²SCAN+rVV10. The gap counts a defect's level. The nearest checks against measurements follow. The HSE06 gap, against AlScN, AlBN, AlYN and ZnMgO films: 12% off on 13 values (mark 10%); the changes are 39% off; 7 of 8 go the right way. This missed our marks."], "members": [{"member": "Mg", "r²SCAN+rVV10": 2.95, "r²SCAN": 2.96, "PBEsol": 2.31, "LDA": 2.34, "HSE06": 3.64}, {"member": "Ca", "r²SCAN+rVV10": 2.76, "r²SCAN": 2.78, "PBEsol": 2.2, "LDA": 2.21, "HSE06": 3.46}, {"member": "Cd", "r²SCAN+rVV10": 2.48, "r²SCAN": 2.49, "PBEsol": 1.89, "LDA": 1.9, "HSE06": 3.18}], "agreement": {"margin": 0.03, "all methods": {"on_each_member's_sign": {"agree": 3, "disagree": 0}, "on_each_pair's_order": {"agree": 3, "disagree": 0}}, "r²SCAN against r²SCAN+rVV10": {"on_each_member's_sign": {"agree": 3, "disagree": 0}, "on_each_pair's_order": {"agree": 3, "disagree": 0}, "mean_difference": 0.0133, "mean_absolute_difference_as_percent_of_the_mean_size": 0.5, "mean_absolute_difference_in_changes_between_members_as_percent_of_their_mean_size": 2.1}, "PBEsol against r²SCAN+rVV10": {"on_each_member's_sign": {"agree": 3, "disagree": 0}, "on_each_pair's_order": {"agree": 3, "disagree": 0}, "mean_difference": -0.597, "mean_absolute_difference_as_percent_of_the_mean_size": 21.9, "mean_absolute_difference_in_changes_between_members_as_percent_of_their_mean_size": 17.0}, "LDA against r²SCAN+rVV10": {"on_each_member's_sign": {"agree": 3, "disagree": 0}, "on_each_pair's_order": {"agree": 3, "disagree": 0}, "mean_difference": -0.58, "mean_absolute_difference_as_percent_of_the_mean_size": 21.2, "mean_absolute_difference_in_changes_between_members_as_percent_of_their_mean_size": 12.8}, "HSE06 against r²SCAN+rVV10": {"on_each_member's_sign": {"agree": 3, "disagree": 0}, "on_each_pair's_order": {"agree": 3, "disagree": 0}, "mean_difference": 0.697, "mean_absolute_difference_as_percent_of_the_mean_size": 25.5, "mean_absolute_difference_in_changes_between_members_as_percent_of_their_mean_size": 2.1}}}, {"quantity": "the barrier to uniform reversal by the layered hexagonal structure, in meV per formula unit", "methods_and_checks": ["DFT, from structures that the learned potential PET-MAD proposed. Each semilocal functional has its own relaxations, and any other method is a single point on those of r²SCAN+rVV10. A barrier is its top over the starting state, so it leaves out the larger climb from any lower structure on the way. Barriers have no measured values. The nearest checks against measurements follow, for r²SCAN+rVV10. The steepest slope of a uniform reversal's energy against its polarisation, in stress-free cells, against alloy films' coercive fields: 4.0 times as large on 9 values (mark 50%). This missed our marks. In clamped AlScN it's 6 times. Films switch by nuclei and moving walls. That slope's relative changes, against those of coercive fields: the changes are 39% off; 12 of 14 go the right way. This met our marks."], "members": [{"member": "Mg", "r²SCAN+rVV10": 300.0, "r²SCAN": 302.2, "PBEsol": 286.7, "LDA": 303.0, "HSE06": 291.9}, {"member": "Ca", "r²SCAN+rVV10": 238.6, "r²SCAN": 241.5, "PBEsol": 230.0, "LDA": 239.0, "HSE06": 235.6}, {"member": "Cd", "r²SCAN+rVV10": 318.7, "r²SCAN": 318.9, "PBEsol": 314.0, "LDA": 332.4, "HSE06": 312.4}], "agreement": {"margin": 2.0, "all methods": {"on_each_member's_sign": {"agree": 3, "disagree": 0}, "on_each_pair's_order": {"agree": 3, "disagree": 0}}, "r²SCAN against r²SCAN+rVV10": {"on_each_member's_sign": {"agree": 3, "disagree": 0}, "on_each_pair's_order": {"agree": 3, "disagree": 0}, "mean_difference": 1.77, "mean_absolute_difference_as_percent_of_the_mean_size": 0.6, "mean_absolute_difference_in_changes_between_members_as_percent_of_their_mean_size": 3.4}, "PBEsol against r²SCAN+rVV10": {"on_each_member's_sign": {"agree": 3, "disagree": 0}, "on_each_pair's_order": {"agree": 3, "disagree": 0}, "mean_difference": -8.87, "mean_absolute_difference_as_percent_of_the_mean_size": 3.1, "mean_absolute_difference_in_changes_between_members_as_percent_of_their_mean_size": 10.7}, "LDA against r²SCAN+rVV10": {"on_each_member's_sign": {"agree": 3, "disagree": 0}, "on_each_pair's_order": {"agree": 3, "disagree": 0}, "mean_difference": 5.7, "mean_absolute_difference_as_percent_of_the_mean_size": 2.0, "mean_absolute_difference_in_changes_between_members_as_percent_of_their_mean_size": 16.6}, "HSE06 against r²SCAN+rVV10": {"on_each_member's_sign": {"agree": 3, "disagree": 0}, "on_each_pair's_order": {"agree": 3, "disagree": 0}, "mean_difference": -5.8, "mean_absolute_difference_as_percent_of_the_mean_size": 2.0, "mean_absolute_difference_in_changes_between_members_as_percent_of_their_mean_size": 6.4}}}, {"quantity": "the barrier on the lowest free path found, in meV per formula unit", "methods_and_checks": ["DFT, from structures that the learned potential PET-MAD proposed. Each semilocal functional has its own relaxations, and any other method is a single point on those of r²SCAN+rVV10. A barrier is its top over the starting state, so it leaves out the larger climb from any lower structure on the way. On a free path the rows of atoms needn't reverse in step, so its barrier depends on the cell's size. The main method is r²SCAN+rVV10. The other methods have only the saddle that is highest in the main one. Barriers have no measured values. The nearest checks against measurements follow, for r²SCAN+rVV10. The steepest slope of a uniform reversal's energy against its polarisation, in stress-free cells, against alloy films' coercive fields: 4.0 times as large on 9 values (mark 50%). This missed our marks. In clamped AlScN it's 6 times. Films switch by nuclei and moving walls. That slope's relative changes, against those of coercive fields: the changes are 39% off; 12 of 14 go the right way. This met our marks."], "members": [{"member": "Mg", "r²SCAN+rVV10": 78.9, "r²SCAN": 72.8, "PBEsol": 72.3, "LDA": 80.2, "HSE06": 66.9}, {"member": "Ca", "note": "Its own record lists a doubt. In r²SCAN no saddle was found near the free path's top, so it has no value there.", "r²SCAN+rVV10": 61.2, "PBEsol": 57.7, "LDA": 62.2, "HSE06": 56.5}, {"member": "Cd", "r²SCAN+rVV10": 83.2, "r²SCAN": 76.3, "PBEsol": 76.1, "LDA": 85.2, "HSE06": 69.7}], "agreement": {"margin": 2.0, "all methods": {"on_each_member's_sign": {"agree": 3, "disagree": 0}, "on_each_pair's_order": {"agree": 3, "disagree": 0}}, "PBEsol against r²SCAN+rVV10": {"on_each_member's_sign": {"agree": 3, "disagree": 0}, "on_each_pair's_order": {"agree": 3, "disagree": 0}, "mean_difference": -5.73, "mean_absolute_difference_as_percent_of_the_mean_size": 7.7, "mean_absolute_difference_in_changes_between_members_as_percent_of_their_mean_size": 16.4}, "LDA against r²SCAN+rVV10": {"on_each_member's_sign": {"agree": 3, "disagree": 0}, "on_each_pair's_order": {"agree": 3, "disagree": 0}, "mean_difference": 1.43, "mean_absolute_difference_as_percent_of_the_mean_size": 1.9, "mean_absolute_difference_in_changes_between_members_as_percent_of_their_mean_size": 4.5}, "HSE06 against r²SCAN+rVV10": {"on_each_member's_sign": {"agree": 3, "disagree": 0}, "on_each_pair's_order": {"agree": 3, "disagree": 0}, "mean_difference": -10.1, "mean_absolute_difference_as_percent_of_the_mean_size": 13.5, "mean_absolute_difference_in_changes_between_members_as_percent_of_their_mean_size": 40.0}, "r²SCAN against r²SCAN+rVV10": {"on_each_member's_sign": {"agree": 2, "disagree": 0}, "on_each_pair's_order": {"agree": 1, "disagree": 0}, "mean_difference": -6.5, "mean_absolute_difference_as_percent_of_the_mean_size": 8.0, "mean_absolute_difference_in_changes_between_members_as_percent_of_their_mean_size": 18.6}}}, {"quantity": "the polarisation that reverses by the layered hexagonal structure, in μC/cm²", "methods_and_checks": ["DFT, from structures that the learned potential PET-MAD proposed. Each semilocal functional has its own relaxations, and any other method is a single point on those of r²SCAN+rVV10. The nearest checks against measurements follow, for r²SCAN+rVV10. The polarisation, against the remanent one of AlScN, AlBN, AlYN, AlGdN, GaScN and ZnMgO films: 7% off on 15 values (mark 10%); the changes are 37% off; 6 of 6 go the right way. This met our marks."], "members": [{"member": "Mg", "r²SCAN+rVV10": 62.6, "r²SCAN": 62.0, "PBEsol": 62.8, "LDA": 64.4}, {"member": "Ca", "r²SCAN+rVV10": 56.7, "r²SCAN": 56.9, "PBEsol": 57.6, "LDA": 58.3}, {"member": "Cd", "r²SCAN+rVV10": 62.1, "r²SCAN": 61.5, "PBEsol": 62.4, "LDA": 64.0}], "agreement": {"margin": 0.3, "all methods": {"on_each_member's_sign": {"agree": 3, "disagree": 0}, "on_each_pair's_order": {"agree": 3, "disagree": 0}}, "r²SCAN against r²SCAN+rVV10": {"on_each_member's_sign": {"agree": 3, "disagree": 0}, "on_each_pair's_order": {"agree": 3, "disagree": 0}, "mean_difference": -0.333, "mean_absolute_difference_as_percent_of_the_mean_size": 0.8, "mean_absolute_difference_in_changes_between_members_as_percent_of_their_mean_size": 13.6}, "PBEsol against r²SCAN+rVV10": {"on_each_member's_sign": {"agree": 3, "disagree": 0}, "on_each_pair's_order": {"agree": 3, "disagree": 0}, "mean_difference": 0.467, "mean_absolute_difference_as_percent_of_the_mean_size": 0.8, "mean_absolute_difference_in_changes_between_members_as_percent_of_their_mean_size": 11.9}, "LDA against r²SCAN+rVV10": {"on_each_member's_sign": {"agree": 3, "disagree": 0}, "on_each_pair's_order": {"agree": 3, "disagree": 0}, "mean_difference": 1.77, "mean_absolute_difference_as_percent_of_the_mean_size": 2.9, "mean_absolute_difference_in_changes_between_members_as_percent_of_their_mean_size": 5.1}}}]}